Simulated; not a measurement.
{"formula": "CaPuO4", "space_group": "R-3m", "property": "electric field gradients and quadrupole couplings", "method": {"name": "r²SCAN+U (U = 1 eV on Pu)", "program": "dft", "known_error": "In our tests on 74 crystals, none a known magnet or with a U, 83 quadrupole couplings lay typically 10% from the measured ones, but small ones can be far off, and in four salts with nearly degenerate d orbitals Fe's Mössbauer splittings were mostly 1.6 to 3 times too large."}, "notes": ["The gradients are for atoms at rest. Vzz is the tensor's principal value of largest size. A coupling is the size of eQVzz/h, for the isotope's tabulated quadrupole moment Q (Stone, IAEA, INDC(NDS)-0833, 2021). A site's number counts its element's sites in the structure's order.", "Spin–orbit coupling is left out, which can move the gradients at and beside Pu. In our tests it moved some heavy elements' by next to nothing, and Bi's in Bi₂Se₃ by over half.", "The gradients are those of the magnetic state, whose order, uneven filling of the orbitals or slight distortion can give a site a gradient or an asymmetry that the structure's symmetry forbids. Where it makes a site's atoms differ, the largest is given. An NQR line leaves out the hyperfine field of that order, which would split it.", "The remaining notes are on the crystal's structure and ground state.", "With spin–orbit coupling a gap in r²SCAN+U is usually too narrow, so it needn't be nearer the real one than the gap without.", "r²SCAN+U can choose the wrong magnetic order, or give one to a crystal that really has none."], "caution": "The crystal's structure or ground state is in some doubt; see the notes after the results.", "structure": {"cell": {"a": 3.901, "c": 17.224}, "sites": [["Ca", "3a", 0, 0, 0], ["Pu", "3b", 0, 0, 0.5], ["O", "6c", 0, 0, 0.1385], ["O", "6c", 0, 0, 0.3875]], "relaxed_in": "r²SCAN+U (U = 1 eV on Pu)", "starting_structure": "a calculated one, made by putting other elements into a structure from the Materials Project or the Crystallography Open Database and relaxing it with the learned potential PET-OMat"}, "values": {"sites": {"Ca": {"Vzz_1e21_V_per_m2": -2.13, "asymmetry": 0.09, "isotope": "43Ca", "quadrupole_coupling_size_MHz": 2.1, "highest_NQR_line_MHz": 0.45}, "Pu": {"Vzz_1e21_V_per_m2": null}, "O1": {"Vzz_1e21_V_per_m2": -3.16, "asymmetry": 0.61, "Vzz_axis": "at 87° to its shortest bond (to Pu)", "isotope": "17O", "quadrupole_coupling_size_MHz": 1.96, "highest_NQR_line_MHz": 0.552}, "O2": {"Vzz_1e21_V_per_m2": 5.18, "asymmetry": 0.11, "Vzz_axis": "along c (towards a neighbouring Pu)", "isotope": "17O", "quadrupole_coupling_size_MHz": 3.21, "highest_NQR_line_MHz": 0.96}}}, "ground_state": {"method": "r²SCAN+U", "program": "dft", "energy_above_hull_meV_per_atom": 34, "magnetic_order": "antiferromagnetic", "kind_of_order_is_decided_in_this_method": false}, "notes_on_the_results": {"notes": ["In 10²¹ V/m², Vzz comes out as +58.7 (asymmetry 0.08) at Pu. That isn't given as a value, since the f shell may be partly filled, and this calculation can't be relied on for which of its orbitals are filled.", "By Löwdin's projections, O1's p orbital along the axis of Vzz holds 1.65 electrons, and the two across it 1.55 each on average; O2's p orbital along the axis of Vzz holds 1.46 electrons, and the two across it 1.62 each on average. These counts move charge from anions to cations, so they compare only between sites with like neighbours, and to about 0.03 electron. In our tests an imbalance of under 0.2 electron followed the gradient poorly.", "The remaining notes are on the crystal's structure and ground state.", "The ground state's moments on plutonium are the spins alone, without the orbital moments that spin–orbit coupling brings. The real moments on plutonium, and their order, may be quite different, or they may vanish.", "The magnetic order is undecided, since the lowest states are too close to rank with confidence.", "The gap depends on the order: in r²SCAN+U and on the same k-points, another state, with a net moment of 2.0 μB per formula unit, has a gap that is 0.22 eV narrower.", "An order of the f orbitals strains the crystal by up to 2.5% and shifts atoms by up to 0.03 Å, which is averaged out in the structure that is given.", "The electrons with a U may settle in several states, and this is the lowest that a search found in this cell. An order of f orbitals can distort a crystal far more here than it really does."]}, "run_times": {"this_property": ["r²SCAN+U single point with electric field gradients (12 atoms, 288 k-points, spin-polarised): 21 s on 16 vCPUs (AMD EPYC).", "r²SCAN+U single point (12 atoms, 288 k-points, spin-polarised): 15 s on 16 vCPUs (AMD EPYC).", "Together these used 9.6 vCPU-minutes."]}}